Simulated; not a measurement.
{"formula": "Th5Ge4As", "space_group": "I4/m", "property": "plasma frequency and Fermi velocity", "method": {"name": "r²SCAN", "program": "The DFT code and BoltzTraP2 26.3.1", "known_error": "In our tests on 28 metals, its plasma frequencies missed the measured ones by 13% in the median and were mostly too high, most of all in the magnets Fe and FeSn, at 1.7 and 2.6 times the measured."}, "notes": ["BoltzTraP2 interpolated the bands from 282 irreducible k-points. The sums over the Fermi surface are at 300 K, without spin–orbit coupling. The plasma frequency is Drude's, unscreened. All electrons are taken to have one mean free path λ, which isn't calculated. Correlations that make electrons heavier are left out."], "structure": {"cell": {"a": 9.62, "c": 6.079}, "sites": [["Th", "2a", 0, 0, 0], ["Th", "8h", 0.1987, 0.3998, 0], ["Ge", "8h", 0.1004, 0.7012, 0], ["As", "2b", 0, 0, 0.5]], "relaxed_in": "r²SCAN", "starting_structure": "a calculated one from the Alexandria database"}, "values": {"plasma_frequency_eV": 2.77, "rms_fermi_velocity_1e5_m_per_s": 5.09, "resistivity_times_mean_free_path_1e-16_ohm_m2": 32.9, "lowest_plasma_frequency_eV": 2.73, "highest_plasma_frequency_eV": 2.85, "resistivity_times_mean_free_path_along_best_axis_1e-16_ohm_m2": 30.5, "resistivity_times_mean_free_path_along_worst_axis_1e-16_ohm_m2": 34.3}, "ground_state": {"method": "r²SCAN", "program": "dft", "energy_above_hull_meV_per_atom": 0, "magnetic_order": "none"}, "notes_on_the_results": {"notes": ["The plasma frequency is 2.73 eV in the ab plane and 2.85 along c, with a root mean square of 2.77. On their own k-mesh, these sums have 0.32 states per eV and atom at the Fermi level.", "The resistivity times λ is 34.3 × 10⁻¹⁶ Ω m² in the ab plane and 30.5 along c, with a harmonic mean of 32.9."]}, "run_times": {"this_property": ["r²SCAN single point with band energies (10 atoms, 160 k-points, bands at 42 k-points): 28 s on 4 vCPUs (Intel Xeon).", "r²SCAN single point with band energies, 4 runs (10 atoms, 160 k-points): from 8 s (bands at 112 k-points) to 41 s (bands at 320 k-points) on 16 vCPUs, summing to 73 s.", "BoltzTraP2, band interpolation and Boltzmann transport, 3 runs (10 atoms, 8 bands): from 4 s (42 irreducible k-points) to 5 s (282 irreducible k-points) on 4 vCPUs (AMD EPYC), summing to 14 s.", "Together these used 22 vCPU-minutes."]}}